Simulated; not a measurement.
{"formula": "Al4TiO8", "space_group": "C2/m", "property": "electronic permittivity and Born charges", "method": {"name": "HSE06 perturbation theory, with the ions held, on the structure from r²SCAN", "program": "dft", "known_error": "In our tests of HSE06 on 19 crystals without moments, the electronic permittivity was typically 2% from the measured one, and at worst 35% too low."}, "notes": ["The indices and the reflectance, at normal incidence, hold well below the gap and above the vibrations, and the polarisability is by Clausius and Mossotti's relation. A single permittivity is a mean over directions, and the single index and the reflectance follow from the mean electronic permittivity. The principal indices are listed lowest first, and the birefringence is their spread.", "Tensors have x along a and y in the plane of a and b, and a Born tensor is that of the atom at its site's listed position, with a row for each direction of the field. An element's sites are numbered in the structure's order.", "The structure's stability wasn't tested in HSE06.", "The remaining notes are on the crystal's structure and ground state.", "The gap in r²SCAN is typically 20 to 30% too narrow, by our tests."], "structure": {"cell": {"a": 11.724, "b": 2.935, "c": 9.248, "beta": 123.82}, "sites": [["Al", "4i", 0.238, 0, 0.6323], ["Al", "4i", 0.4631, 0, 0.2892], ["Ti", "2a", 0, 0, 0], ["O", "4i", 0.1047, 0, 0.6846], ["O", "4i", 0.1702, 0, 0.2259], ["O", "4i", 0.3564, 0, 0.5435], ["O", "4i", 0.439, 0, 0.0834]], "relaxed_in": "r²SCAN", "starting_structure": "a calculated one, made by putting other elements into a structure from the Materials Project or the Crystallography Open Database and relaxing it with the learned potential PET-OMat"}, "values": {"electronic_permittivity": 3.34, "refractive_index": 1.83, "principal_refractive_indices": [1.736, 1.863, 1.878], "birefringence": 0.143, "reflectance_below_the_gap": 0.086, "electronic_polarisability_Å3_per_formula_unit": 13.8, "electronic_permittivity_tensor": [[3.02, 0, 0.05], [0, 3.53, 0], [0.05, 0, 3.46]], "born_charges_e": [{"site": "Al1", "mean": 3.24, "tensor": [[3.07, 0, 0.19], [0, 3.14, 0], [0.08, 0, 3.51]]}, {"site": "Al2", "mean": 2.85, "tensor": [[2.98, 0, -0.48], [0, 2.71, 0], [-0.14, 0, 2.86]]}, {"site": "Ti", "mean": 4.85, "tensor": [[3.08, 0, 0.7], [0, 6.37, 0], [0.43, 0, 5.09]]}, {"site": "O1", "mean": -1.95, "tensor": [[-2.38, 0, 0.28], [0, -2.03, 0], [0.06, 0, -1.44]]}, {"site": "O2", "mean": -2.22, "tensor": [[-1.56, 0, -0.82], [0, -1.93, 0], [-0.85, 0, -3.16]]}, {"site": "O3", "mean": -2.1, "tensor": [[-1.92, 0, -0.2], [0, -1.9, 0], [-0.1, 0, -2.48]]}, {"site": "O4", "mean": -2.24, "tensor": [[-1.73, 0, 0.68], [0, -3.17, 0], [0.74, 0, -1.83]]}]}, "ground_state": {"method": "r²SCAN", "program": "dft", "energy_above_hull_meV_per_atom": 21, "magnetic_order": "none"}, "run_times": {"this_property": ["HSE06 single point (13 atoms, 36 k-points): 8 s on 16 vCPUs (AMD EPYC).", "HSE06 DFPT permittivity and Born charges with their ground state (13 atoms, 36 k-points, 48-point k-mesh for the field's response in a reduced basis, 240-point k-mesh for the sum of the electric susceptibility, 48-point k-mesh for the exact exchange in that response): 25 min on 32 vCPUs (AMD EPYC).", "Together these used 13 vCPU-hours."]}}